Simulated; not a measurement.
{"formula": "KNaIn2Br6", "space_group": "R3", "property": "electric field gradients and quadrupole couplings", "method": {"name": "r²SCAN+rVV10", "program": "dft", "known_error": "In our tests on 74 crystals, 83 quadrupole couplings of various elements lay typically 10% from the measured ones, and within 25% four times in five, though small ones can be far off."}, "notes": ["The gradients are for atoms at rest. Vzz is the tensor's principal value of largest size. A coupling is the size of eQVzz/h, for the isotope's tabulated quadrupole moment Q (Stone, IAEA, INDC(NDS)-0833, 2021). A site's number counts its element's sites in the structure's order.", "Spin–orbit coupling is left out, which can move the gradients at and beside In. In our tests it moved some heavy elements' by next to nothing, and Bi's in Bi₂Se₃ by over half.", "The remaining notes are on the crystal's structure and ground state.", "The gap of a halide in r²SCAN+rVV10 is typically 25 to 35% too narrow, by our tests."], "structure": {"cell": {"a": 7.724, "c": 19.453}, "sites": [["K", "3a", 0, 0, 0], ["Na", "3a", 0, 0, 0.492], ["In", "3a", 0, 0, 0.198], ["In", "3a", 0, 0, 0.6923], ["Br", "9b", 0.0065, 0.7121, 0.7671], ["Br", "9b", 0.069, 0.3807, 0.2712]], "relaxed_in": "r²SCAN+rVV10", "starting_structure": "a calculated one from the Alexandria database"}, "values": {"sites": {"K": {"Vzz_1e21_V_per_m2": 1.18, "asymmetry": 0.0, "isotope": "39K", "quadrupole_coupling_size_MHz": 1.71, "highest_NQR_line_MHz": 0.857}, "Na": {"Vzz_1e21_V_per_m2": 0.104, "asymmetry": 0.0, "isotope": "23Na", "quadrupole_coupling_size_MHz": 0.26, "highest_NQR_line_MHz": 0.13}, "In1": {"Vzz_1e21_V_per_m2": 1.12, "asymmetry": 0.0, "isotope": "115In", "quadrupole_coupling_size_MHz": 20.9, "highest_NQR_line_MHz": 3.49}, "In2": {"Vzz_1e21_V_per_m2": -0.08, "asymmetry": 0.0, "isotope": "115In", "quadrupole_coupling_size_MHz": 1.49, "highest_NQR_line_MHz": 0.248}, "Br1": {"Vzz_1e21_V_per_m2": 27.4, "asymmetry": 0.26, "Vzz_axis": "towards a neighbouring In", "isotope": "79Br", "quadrupole_coupling_size_MHz": 204, "highest_NQR_line_MHz": 103}, "Br2": {"Vzz_1e21_V_per_m2": 24.6, "asymmetry": 0.11, "Vzz_axis": "towards a neighbouring In", "isotope": "79Br", "quadrupole_coupling_size_MHz": 184, "highest_NQR_line_MHz": 91.9}}}, "ground_state": {"method": "r²SCAN+rVV10", "program": "dft", "energy_above_hull_meV_per_atom": 62, "magnetic_order": "none"}, "notes_on_the_results": {"notes": ["By Löwdin's projections, Br1's p orbital along the axis of Vzz holds 1.64 electrons, and the two across it 1.92 each on average; Br2's p orbital along the axis of Vzz holds 1.64 electrons, and the two across it 1.91 each on average. These counts move charge from anions to cations, so they compare only between sites with like neighbours, and to about 0.03 electron. In our tests such counts followed large changes of a gradient, but not always those of about 10%."]}, "run_times": {"this_property": ["r²SCAN+rVV10 single point with electric field gradients (10 atoms, 5×5×5 k-mesh): 61 s on 4 vCPUs (Intel Xeon).", "r²SCAN+rVV10 single point (10 atoms, 5×5×5 k-mesh): 68 s on 4 vCPUs (Intel Xeon).", "Together these used 8.6 vCPU-minutes."]}}